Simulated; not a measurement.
{"formula": "C2H6CdCl2N10", "space_group": "P2_1/c", "property": "effective masses", "method": {"name": "r²SCAN+rVV10 without spin–orbit coupling or phonons, as the bare bands' conductivity masses, averaged over each edge's carriers at 300 K", "program": "The DFT code and BoltzTraP2 26.3.1"}, "notes": ["A carrier's mass is the harmonic mean over directions.", "The distance to the next band is the least at one k-point, among the states within 0.1 eV of the edge.", "Values are capped at 50 mₑ. A heavier mass is only rough, and the interpolation's noise can make it far too light.", "Coordinates of k are in the reciprocal axes of the conventional cell.", "The remaining notes are on the crystal's structure and ground state.", "The gap in r²SCAN+rVV10 is typically 20 to 30% too narrow, by our tests."], "caution": "Some of these results are doubtful; see the notes after them.", "structure": {"cell": {"a": 3.677, "b": 16.518, "c": 8.301, "beta": 109.66}, "sites": [["Cd", "2a", 0, 0, 0], ["C", "4e", 0.3795, 0.1544, 0.2846], ["N", "4e", 0.0522, 0.6924, 0.4497], ["N", "4e", 0.0858, 0.2421, 0.6301], ["N", "4e", 0.1182, 0.1266, 0.1396], ["N", "4e", 0.3577, 0.236, 0.2779], ["N", "4e", 0.3954, 0.6101, 0.0866], ["H", "4e", 0.1902, 0.6378, -0.0118], ["H", "4e", 0.3564, 0.5514, 0.1126], ["H", "4e", 0.5283, 0.2218, 0.8617], ["Cl", "4e", 0.3407, 0.0552, 0.7906]], "relaxed_in": "r²SCAN+rVV10", "starting_structure": "a measured one from the Crystallography Open Database"}, "values": {"electron_mass_mₑ": 7.4, "electron_masses_by_direction_mₑ": {"at 12° from the normal to the ab plane": 3.4, "at 12° from a": 11, "along b": "over 50"}, "electron_density_of_states_mass_mₑ": 7.4, "effective_density_of_conduction_states_at_300_K_per_cm3": 5.1e+20, "conduction_bottom_at": "Γ", "distance_to_the_next_conduction_band_eV": 0.0, "hole_mass_mₑ": 16, "hole_masses_by_direction_mₑ": {"at 18° from c": 11, "along b": 20, "at 18° from the normal to the bc plane": 23}, "hole_density_of_states_mass_mₑ": 17, "effective_density_of_valence_states_at_300_K_per_cm3": 1.8e+21, "valence_top_at": "zone-boundary point k = (0.5, 0, 0)", "distance_to_the_next_valence_band_eV": 0.0}, "ground_state": {"method": "r²SCAN+rVV10", "program": "dft", "energy_above_hull_meV_per_atom": 198, "magnetic_order": "none"}, "notes_on_the_results": {"notes": ["Electrons, whose edge lies at Γ: 3.36 mₑ at 12° from the normal to the ab plane, 10.9 at 12° from a and 55 along b, with a harmonic mean of 7.35. Their density-of-states mass, with all bands and valleys, is 7.43 mₑ. At the edge's own wavevector, the next band lies 0.02 eV higher. Among the states within 0.1 eV of the edge, that vertical distance falls to zero."], "on_the_method": {"known_error": "We have no test on bands as narrow as its electrons' and holes', whose masses depend strongly on the functional, and whose real carriers often hop as small polarons."}}, "run_times": {"this_property": ["r²SCAN+rVV10 single point with band energies, 6 runs (42 atoms, 20 k-points): from 8 s (bands at 1 k-point) to 48 s (bands at 320 k-points) on 16 vCPUs (AMD EPYC), summing to 2.9 min.", "BoltzTraP2, band interpolation and Boltzmann transport (42 atoms, 10 bands, 462 irreducible k-points): 5 s on 4 vCPUs (Intel Xeon).", "Together these used 47 vCPU-minutes."]}}